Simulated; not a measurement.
{"fragment": "CH3C", "formula": "C2H3", "face": "Mo₃Si(110)", "about": "Part of a network of reactions for the thermal atomic layer deposition of Mo3Si on itself. The slab was cut from the crystal at rev-vdW-DF2's lattice (a = 4.891 Å), and is 6.7 Å thick, with its lowest 44% of atoms held and Si outermost. In rev-vdW-DF2 it had the lowest surface energy of 15 endings of 5 low-index faces that aren't polar, each in its smallest cell, at chemical potentials midway between those of the film's equilibria with its two neighbouring solids. In rev-vdW-DF2's tests of this slab with Cl, CO and an adatom, a finer k-mesh than the energies' moved an energy of adsorption by up to 0.008 eV (0.5%), a wider cell (where the site was the same) by 0.005 eV (0.3%), and more held layers by 0.05 eV (3.1%), where the percentages are of those energies' mean size.", "method": "Plane-wave PAW DFT. rev-vdW-DF2 made the structures and vibrations, from starts that learned potentials proposed, and r²SCAN+rVV10, optB88-vdW and RPBE are single points on those structures. optB88-vdW is close kin to rev-vdW-DF2, so their agreement shows little, and RPBE has no dispersion, so it binds large fragments too weakly. A star marks what is adsorbed. Each fragment is alone in its cell on a clean face, where a film that grows is crowded and rough. Energies are electronic, with no zero-point energy unless they say so. The slab is Mo48Si24, with its lowest 32 atoms held, in a cell of 1.35 nm² by 22.5 Å, with a dipole correction. Its k-mesh is 2×2 shifted for structures and 3×3 shifted for energies, which are extrapolated from a Gaussian smearing of 0.2 eV. Each energy had a search for lower electronic states. rev-vdW-DF2's also tested for a magnet, and the other methods have spin only where it found one. Free molecules and solids were relaxed in rev-vdW-DF2 too, in cells and meshes of their own, and each method has one cutoff for them and the slab. Atoms count as bonded within 1.22 times the sum of their covalent radii plus 0.1 Å, and hollows of different stacking aren't told apart. Wavenumbers are with the slab held still, so by the reduced mass the stretch of a bond to one of its atoms is too low, by up to about half where that atom is much the lighter.", "search": "The learned potential PET-MAD relaxed 40 starts, which were made by docking it at random sites. It then tried 16 changes to the lowest. Another learned potential relaxed 96 more starts. DFT relaxed 2 of the proposed structures.", "known_errors": ["Against 9 binding energies of H, O and small molecules on Ru, Rh and Ir, derived from measurements, the mean absolute error was 0.33 eV (29% of the mean size) in rev-vdW-DF2, 0.49 (43%) in r²SCAN+rVV10, 0.33 (29%) in optB88-vdW and 0.29 (25%) in RPBE. In rev-vdW-DF2, all of them were too strong. RPBE's error is mostly that of NH₃ and two alkanes, which it binds too weakly or not at all. In rev-vdW-DF2, 7 differences between them of over 0.2 eV (0.61 on average) were 25% off, and 100% had the right sign. So rev-vdW-DF2 missed our pass mark (0.2 eV and 25%, with differences under 50% off and 85% right in sign). Trends between faces are barely tested. No measured case had a halogen, a precursor or a large ligand, or was on Mo or a compound.", "A random 75 early fragments were searched again, about three times as hard and from another seed. In rev-vdW-DF2 that found a state over 0.1 eV lower (3% of a mean formation energy) in 6 of them, by at most 0.8 eV. The larger ones among them had had about 50 to 65 starts on PET-MAD, where later ones have 112."], "formation_energy_eV": {"reaction": "2 CH4(g) → CH3C* + 2.5 H2(g)", "rev-vdW-DF2": 1.8, "r²SCAN+rVV10": 2.08, "optB88-vdW": 1.81, "RPBE": 2.43, "range": "0.63 eV, 31% of their mean size (0.28 eV without RPBE)", "signs": "agree"}, "in_rev-vdW-DF2": {"bonded": "C to 2 Mo and 1 Si", "bonds_to_the_slab_Å": {"C1–Si(s)": [1.92], "C1–Mo(s)": [2.11, 2.22]}, "own_bonds_Å": {"C1–C2": 1.51, "C2–H3": 1.1, "C2–H4": 1.1, "C2–H5": 1.1}, "bader_charge_e": -1.11, "bader_charges_e": {"C1": -1.18, "C2": 0.05, "H3": 0.01, "H4": 0.01, "H5": 0.01}, "work_function_eV": {"clean": 4.7, "with_it": 4.57}, "d_band_centre_of_the_bonded_atoms_when_clean_eV": -0.28, "largest_move_of_a_slab_atom_Å": 0.11, "wavenumbers_cm-1": "127 161 166 262 322 394 975 984 1084 1342 1409 1421 2899 2956 2969", "structure_Å": "C1 0.00 0.00 0.95; C2 -0.07 -0.20 2.44; H3 -1.03 0.12 2.86; H4 0.74 0.34 2.96; H5 0.05 -1.27 2.68; Mo(s) -1.55 -0.55 -0.54; Mo(s) 1.45 -0.33 -0.55; Si(s) -0.13 1.69 0.05"}, "run_times": ["a search for a fragment's poses with the learned potential PET-MAD (77 atoms): 200 s on 16 vCPUs (Intel Xeon).", "relaxations with a learned potential, and not DFT (77 atoms): 12 s on one shared H100.", "rev-vdW-DF2 relaxation of a slab, 3 runs (72 to 77 atoms): 31 to 155 s each on 16 vCPUs (AMD EPYC).", "rev-vdW-DF2 single point on a slab, with a search for lower electronic states, 3 runs (72 to 77 atoms): 19 to 563 s each on 16 vCPUs (AMD EPYC).", "r²SCAN+rVV10 single point on a slab, with a search for lower electronic states, 2 runs (72 to 77 atoms): 95 to 277 s each on 16 vCPUs (AMD EPYC, Intel Xeon).", "optB88-vdW single point on a slab, with a search for lower electronic states, 2 runs (72 to 77 atoms): 30 to 57 s each on 16 vCPUs (AMD EPYC).", "RPBE single point on a slab, with a search for lower electronic states, 2 runs (72 to 77 atoms): 39 to 48 s each on 16 vCPUs (AMD EPYC).", "rev-vdW-DF2 force constants of an adsorbate by finite differences in the DFT code (77 atoms): 467 s on 16 vCPUs (AMD EPYC)."]}